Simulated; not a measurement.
{"formula": "TlNiCl3", "space_group": "P6_3/mmc", "property": "altermagnetism and spin splitting", "method": {"name": "r²SCAN+U (U = 2.4 eV on Ni)", "program": "dft", "known_error": "Its classing of a given order agreed with a second analysis for all 137 antiferromagnets in our tests, so it is as sure as the calculated order and structure."}, "notes": ["These values belong to the calculated collinear order, which may well not be the real one, and another order would have others.", "The values leave out spin–orbit coupling.", "The remaining notes are on the crystal's structure and ground state.", "In our tests on five chlorides and bromides, the gap in r²SCAN with a U was up to 1.5 eV too narrow.", "r²SCAN+U can choose the wrong magnetic order, or give one to a crystal that really has none."], "structure": {"cell": {"a": 6.886, "c": 5.883}, "sites": [["Tl", "2c", "1/3", "2/3", 0.25], ["Ni", "2a", 0, 0, 0], ["Cl", "6h", 0.84, 0.68, 0.25]], "relaxed_in": "r²SCAN+U (U = 2.4 eV on Ni)", "starting_structure": "a calculated one from the Materials Project"}, "values": {"is_altermagnet": false, "largest_spin_moment_within_a_sphere_μB": 1.66, "best_other_order_less_best_altermagnet_meV_per_magnetic_atom": -1.0}, "ground_state": {"method": "r²SCAN+U", "program": "dft", "energy_above_hull_meV_per_atom": 0, "magnetic_order": "antiferromagnetic"}, "notes_on_the_results": {"notes": ["In the calculated order, spins are opposed in all of the Ni–Ni pairs at 2.94 Å. The real crystal's pattern can be another.", "It isn't an altermagnet, since a translation takes one spin's atoms to the other's, which makes the two spins' bands the same at every k-point. Of the orders that were searched, the best altermagnet lies 1 meV per Ni higher. That compares the best order of each sort on the structure and k-points of the search's rougher runs, and so leaves out what each gains by relaxing. The two oppose about the same shares of the near pairs of spins, so a list of orders by those shares may show them as one."]}}